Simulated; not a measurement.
{"formula": "ZnSbF5", "space_group": "Cc", "property": "Bader charges", "method": {"name": "r²SCAN, with Bader's analysis of the density", "program": "our DFT code", "known_error": "In our tests on over 100 crystals, our DFT code's and VASP's mean charges of an element differed by 0.01 e in the median, and by about 0.3 e at most, in perchlorates, where our DFT code's match a calculation with all the electrons."}, "notes": ["A Bader charge is not an oxidation state: in a salt it's usually smaller, and in an alloy it also counts how the atoms share the space.", "Our own script averages the atoms' charges, and gives any maximum of the density on a bond between two like atoms of a non-metal or metalloid to those atoms.", "The values leave out spin–orbit coupling.", "The remaining notes are on the crystal's structure and ground state.", "The gap of a halide in r²SCAN is typically 25 to 35% too narrow, by our tests."], "caution": "The crystal's structure or ground state is in some doubt; see the notes after the results.", "structure": {"cell": {"a": 8.797, "b": 5.647, "c": 9.229, "beta": 114.61}, "sites": [["Zn", "4a", 0, 0.238, 0], ["Sb", "4a", 0.2246, 0.2395, 0.7405], ["F", "4a", 0.1389, 0.4099, 0.1988], ["F", "4a", 0.2017, 0.2023, 0.9589], ["F", "4a", 0.3355, 0.3173, 0.5858], ["F", "4a", 0.4047, 0.0273, 0.3334], ["F", "4a", 0.4235, 0.42, 0.8849]], "relaxed_in": "r²SCAN", "starting_structure": "a calculated one from the Alexandria database"}, "values": {"mean_charges_e": {"Zn": 1.52, "Sb": 2.26, "F": -0.76}, "mean_basin_volumes_Å3": {"Zn": 9.7, "Sb": 19.1, "F": 15.0}}, "ground_state": {"method": "r²SCAN", "program": "our DFT code", "energy_above_hull_meV_per_atom": 74, "magnetic_order": "none"}, "notes_on_the_results": {"notes": ["The remaining notes are on the crystal's structure and ground state.", "Another structure of this formula, one from the Materials Project in space group P2_1/c, lies 39 meV per atom below the crystal."]}, "run_times": {"this_property": ["Our DFT code, r²SCAN single point with Bader charges (14 atoms, 192 k-points): 35 s on 4 vCPUs (AMD EPYC)."]}}